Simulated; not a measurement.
{"formula": "Y2Pt4AlSi3", "space_group": "P-4m2", "property": "electric field gradients and quadrupole couplings", "method": {"name": "r²SCAN", "program": "dft", "known_error": "These runs use's own PAW data, which differ from the ground state's."}, "notes": ["The gradients are for atoms at rest. Vzz is the tensor's principal value of largest size. A coupling is the size of eQVzz/h, for the isotope's tabulated quadrupole moment Q (Stone, IAEA, INDC(NDS)-0833, 2021). A site's number counts its element's sites in the structure's order.", "Spin–orbit coupling is left out, which can move the gradients at and beside Pt. In our tests it moved some heavy elements' by next to nothing, and Bi's in Bi₂Se₃ by over half."], "caution": "Some of these results are doubtful; see the notes after them.", "values": {"sites": {"Y": {"Vzz_1e21_V_per_m2": 3.77, "asymmetry": 0.56}, "Pt1": {"Vzz_1e21_V_per_m2": -4.61, "asymmetry": 0.0, "Vzz_axis": "along c"}, "Pt2": {"Vzz_1e21_V_per_m2": -4.31, "asymmetry": 0.0, "Vzz_axis": "along c"}, "Pt3": {"Vzz_1e21_V_per_m2": -5.21, "asymmetry": 0.11, "Vzz_axis": "at right angles to c"}, "Al": {"Vzz_1e21_V_per_m2": -1.42, "asymmetry": 0.0, "isotope": "27Al", "quadrupole_coupling_size_MHz": 5.04, "highest_NQR_line_MHz": 1.51}, "Si1": {"Vzz_1e21_V_per_m2": -0.66, "asymmetry": 0.0}, "Si2": {"Vzz_1e21_V_per_m2": -1.09, "asymmetry": 0.02}}}, "structure": {"cell": {"a": 4.151, "c": 10.083}, "sites": [["Y", "2g", 0, 0.5, 0.2492], ["Pt", "1a", 0, 0, 0], ["Pt", "1b", 0.5, 0.5, 0], ["Pt", "2g", 0, 0.5, 0.6342], ["Al", "1c", 0.5, 0.5, 0.5], ["Si", "1d", 0, 0, 0.5], ["Si", "2g", 0, 0.5, 0.868]], "relaxed_in": "r²SCAN", "starting_structure": "a calculated one from the Alexandria database"}, "ground_state": {"method": "r²SCAN", "program": "dft", "energy_above_hull_meV_per_atom": 0, "magnetic_order": "none"}, "notes_on_the_results": {"notes": ["By Löwdin's projections in the DFT code, Pt1's d orbitals hold 8.99 electrons, and dxy + dx²−y² − (dxz + dyz)/2 − dz² is −0.01, with z along the axis of Vzz; Pt2's d orbitals hold 8.99 electrons, and dxy + dx²−y² − (dxz + dyz)/2 − dz² is −0.02, with z along the axis of Vzz; Pt3's d orbitals hold 8.99 electrons, and dxy + dx²−y² − (dxz + dyz)/2 − dz² is +0.01, with z along the axis of Vzz. These counts move charge from anions to cations, so they compare only between sites with like neighbours, and to about 0.03 electron. A positive imbalance makes Vzz more positive, but uneven p orbitals, which aren't counted, often outweigh it.", "The gradient at Pt1, Pt2 and Pt3 is what is left of large parts that cancel.", "At Y, Al, Si1 and Si2, a coarser mesh of k-points may change the gradient by up to a quarter, or by 0.04 × 10²¹ V/m² where it is small.", "We haven't compared a gradient at Pt1, Pt2 and Pt3 with measurement, so the known error doesn't cover it."]}, "run_times": {"this_property": ["r²SCAN single point with electric field gradients (10 atoms, 2,250 k-points): 91 s on 4 vCPUs (Intel Xeon).", "r²SCAN single point with electric field gradients on a coarser k-mesh as a check (10 atoms, 1,152 k-points): 68 s on 4 vCPUs (Intel Xeon).", "r²SCAN single point (10 atoms, 486 k-points): 29 s on 4 vCPUs (AMD EPYC).", "Together these used 13 vCPU-minutes."]}}